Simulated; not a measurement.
{"formula": "Ba2Sn0.889Zr0.111O4", "space_group": "I4/mmm", "property": "random alloy", "of": {"alloy": "Ba2Sn1-xZrxO4", "x": 0.111}, "method": {"name": "r²SCAN on a special quasirandom cell of 126 atoms, at 0 K and without the entropy of mixing; the gap is HSE06's without spin–orbit coupling, self-consistent on one k-point, plus what a dense mesh adds in the end members, and with degenerate band edges averaged", "program": "The DFT code, and icet 4.0 for the arrangement"}, "notes": ["In our tests two codes' mixing energies differed by up to 1.3 meV per atom, which here would be 0.09 eV in the interaction parameter.", "The cell holds only 2 Zr atoms, so it is a rough stand-in for a random alloy, above all for the bowing.", "The distances are means over each shared site's 6 nearest atoms.", "Coordinates of k are in the reciprocal axes of the conventional cell."], "caution": "Some of these results are doubtful; see the notes after them.", "values": {"band_gap_eV": 4.52, "band_gap_with_spin_orbit_eV": 4.52, "gap_type": "indirect", "valence_top_at": "near k = (0.32, 0, 0)", "conduction_bottom_at": "Γ", "least_direct_gap_eV": 4.85, "end_members_gaps_in_this_structure_eV": {"Ba2SnO4": 4.37, "Ba2ZrO4": 4.61}, "mixing_energy_meV_per_atom": -1.5, "interaction_parameter_eV_per_shared_site": -0.109, "formation_energy_eV_per_atom": -2.699, "density_g_per_cm3": 6.53, "volume_Å3_per_atom": 16.49, "volume_above_vegards_law_percent": 0.0, "mean_nearest_neighbour_distances_Å": {"Sn–O": 2.08, "Zr–O": 2.1}}, "structure": {"cell": {"a": 4.16, "c": 13.341}, "sites": [["Ba", "4e", 0, 0, 0.3536], [{"Sn": 0.889, "Zr": 0.111}, "2a", 0, 0, 0], ["O", "4c", 0, 0.5, 0], ["O", "4e", 0, 0, 0.1555]], "relaxed_in": "r²SCAN", "starting_structure": "one between the relaxed Ba2SnO4 and Ba2ZrO4, both begun in the structure of Ba2SnO4, which is a measured one from the Crystallography Open Database"}, "ground_state": {"method": "r²SCAN", "program": "dft", "energy_above_hull_meV_per_atom": 0}, "notes_on_the_results": {"notes": ["The gap lies 0.1 eV above the line between the end members', and may be too wide by about as much, since so small a cell lacks the larger clusters that would narrow it. The bowing is in the same doubt.", "The structure is the supercell's average, in Ba2SnO4's symmetry, and the atoms lie up to 0.04 Å from its sites. A learned potential took the relaxation's first steps, and DFT finished it.", "The formation energy is relative to bcc Ba, grey Sn, ω-Zr (lower in r²SCAN than its usual form) and O₂ molecules."], "on_the_method": {"known_error": "In our tests on crystals other than halides to which it gave 4 to 6 eV, HSE06 missed 14 measured band gaps by 0.4 eV on average, nearly always too narrow, and 28 edges of absorption by as much, either way."}}, "run_times": {"this_property": ["r²SCAN single point, 7 runs (7 atoms): from 2 s (75 k-points) to 14 s (144 k-points) on 4 vCPUs, summing to 59 s.", "r²SCAN relaxation, 2 runs (7 atoms, 72 k-points): 8 s (4 steps) and 9 s (5 steps) on 4 vCPUs.", "r²SCAN relaxation (126 atoms, 2×2×2 k-mesh, 4 steps): 1.9 min on 16 vCPUs (AMD EPYC).", "r²SCAN single point with band energies, 8 runs (7 atoms): from 4 s (72 k-points, bands at 10 k-points) to 11 s (72 k-points, bands at 54 k-points) on 4 vCPUs, summing to 54 s.", "r²SCAN single point with band energies (126 atoms, 1 k-point, bands at 8 k-points): 71 s on 16 vCPUs (AMD EPYC).", "r²SCAN+SOC single point with band energies, 3 runs (7 atoms): from 7 s (75 k-points, bands at 9 k-points) to 11 s (18 k-points, bands at 4 k-points) on 4 vCPUs, summing to 29 s.", "The learned potential PET-MAD, first guess at the structure, which DFT may not use (7 atoms): 10 s on 4 vCPUs (Intel Xeon).", "The learned potential PET-MAD, relaxations of the shaken end members, with the choice of their supercell (126 atoms): 41 s on 4 vCPUs (Intel Xeon).", "HSE06 single point with band energies, 4 runs (7 atoms, bands at 4 k-points): from 11 s (75 k-points) to 20 s (18 k-points) on 16 vCPUs (AMD EPYC), summing to 58 s.", "icet and the learned potential PET-MAD, search for a special quasirandom structure, and its relaxation to start DFT from (126 atoms): 34 s on 4 vCPUs (Intel Xeon).", "HSE06 single point with unfolded bands (126 atoms, 1 k-point, bands at 4 k-points): 45 min on 32 vCPUs (AMD EPYC).", "Together these used 25 vCPU-hours.", "Of these, the runs added for a random alloy's supercell (methods run: r²SCAN, a learned potential, HSE06, r²SCAN+SOC) used 25 vCPU-hours.", "A calculation may also rest on runs that weren't added for it.", "Its runs, timed or not, include those on its pure end members."]}}